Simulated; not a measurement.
{"molecule": "CrMe2", "what": "The cross section and rate for the ionisation of dimethylchromium by electrons, with its polarisability, in the gas", "formula": "C2H6Cr", "ligands": {"Me": "methyl"}, "about": "Each species is calculated as one molecule in vacuum, in its lowest form found. Molecules are chosen to fill series, and some have never been made.", "series": ["The ions of MMe2, in the gas", "The ions of CrX2, in the gas"], "method": {"structure": "The lowest form found of the neutral, a quintet, from starts that the learned potential OrbMol-v2 proposed. It was relaxed in ωB97X-D3(BJ), in PySCF.", "cross_section": "The binary-encounter-Bethe (BEB) model of Kim and Rudd (Phys. Rev. A 50, 3954), a formula with no fitted constant, on the binding and kinetic energies of Hartree–Fock orbitals from PySCF 2.15.1. Those are in def2-TZVP. The level with the largest share (70%) of the orbital that ωB97X-D3(BJ)'s ion lacks is moved to ωB97M-V's vertical ionisation energy, as is any that lies above that, and the others keep Hartree–Fock's energies, which are often too deep. The rates depend strongly on those levels, so they're rougher than the peak. It's the total over all the ions that a collision gives, but leaves out excitation followed by autoionisation. Orbitals of like energies are listed together. Atoms beyond Ne have that basis uncontracted, and SBKJC core potentials, after Huo and Kim (Chem. Phys. Lett. 319, 576). Ionisation from those cores is left out.", "on_G₀W₀'s_levels": "The same sum, on ωB97X-D3(BJ)'s orbitals in that basis, with their binding energies from PySCF's G₀W₀ (density-fitted, by analytic continuation), and with no level moved. Each estimates a band of the photoelectron spectrum, without spin–orbit coupling, though beyond about 20 eV a real band often breaks up into satellites. Levels that DFT puts deeper than 40 eV only keep DFT's energies, and are marked so. A level's make-up is Löwdin's, in the free atoms' orbitals. Each spin has levels of its own, which only roughly stand for the ion's multiplets.", "dipole_and_polarisability": "ωB97M-V without its VV10 term, in PySCF, with all electrons in x2c-TZVPPall and diffuse functions. The polarisability is the electronic part alone, from the dipole in small static fields."}, "checks_against_measurements": ["On 1 measured peak cross section of a transition metal's compound, BEB on Hartree–Fock's levels is off by 0.30 Å² (2.0%), but that is too few to judge. BEB on G₀W₀'s levels is off by 9.7%.", "The rates, and the cross sections away from the peak, aren't checked.", "On 23 measured first photoelectron bands of transition metals' compounds (mostly closed shells), G₀W₀ is off by a mean of 0.25 eV (2.6%) and at most 0.7 eV, which passes the limit of 5% that was set beforehand. Their deeper levels aren't checked.", "On 16 measured polarisabilities (of hydrides, halides, three metallocenes and OsO4), ωB97M-V is off by a mean of 0.31 Å³ (3.6%), which passes the limit of 6% that was set beforehand, as do its trends. It had no case like this one, so this counts as unchecked."], "doubts": ["Some of these results are doubtful; see the notes after them."], "vertical_ionisation_energy_eV": {"ωB97M-V": 7.86, "PBE0-D3(BJ)": 7.89, "r²SCAN-D4": 7.9, "B2GP-PLYP-D3(BJ)": 7.98, "CCSD(T)": 7.96}, "Hartree–Fock_orbitals_[binding_eV,kinetic_eV,electrons]": [[9.3, 43.8, 1], [9.5, 35.6, 2, "moved to the ionisation energy"], [10.4, 29.1, 1], [12.5, 97.3, 1], [12.8, 101.7, 2], [13.1, 104.9, 1], [13.7, 25.0, 4], [13.9, 24.5, 1], [14.3, 63.6, 1], [14.5, 74.7, 1], [14.9, 87.8, 1], [23.8, 33.0, 4], [53.5, 82.7, 1], [55.0, 82.5, 2], [65.1, 84.0, 3], [90.5, 45.4, 1], [99.3, 45.8, 1], [303.5, 435.9, 4]], "BEB_cross_section_Å²": {"8 eV": 0.0288, "10 eV": 0.522, "12 eV": 1.17, "15 eV": 2.42, "20 eV": 4.81, "30 eV": 7.85, "50 eV": 10.2, "70 eV": 10.6, "100 eV": 10.3, "200 eV": 8.27, "500 eV": 4.95, "1000 eV": 3.03}, "its_peak": {"eV": 72, "Å²": 10.6}, "BEB_rate_coefficient_for_Maxwellian_electrons_m³_per_s": {"kT = 2 eV": {"value": 6.3e-16, "with_the_methods'_highest_and_lowest_ionisation_energies": [6e-16, 6.3e-16]}, "kT = 3 eV": {"value": 3.7e-15, "with_the_methods'_highest_and_lowest_ionisation_energies": [3.6e-15, 3.7e-15]}, "kT = 5 eV": {"value": 1.9e-14, "with_the_methods'_highest_and_lowest_ionisation_energies": [1.9e-14, 1.9e-14]}, "kT = 10 eV": {"value": 8.4e-14, "with_the_methods'_highest_and_lowest_ionisation_energies": [8.3e-14, 8.4e-14]}}, "on_G₀W₀'s_levels": {"G₀W₀_levels_[binding_eV,kinetic_eV,electrons,make-up]": [[8.2, 75.6, 1, "46% Cr 3d, 28% Cr 4s"], [8.7, 138.4, 1, "89% Cr 3d"], [8.9, 43.6, 1, "75% C 2p"], [9.0, 138.3, 2, "93% Cr 3d"], [9.3, 62.9, 1, "58% C 2p, 34% Cr 3d"], [9.8, 30.8, 1, "77% C 2p"], [10.1, 69.4, 1, "51% C 2p, 38% Cr 3d"], [13.3, 26.0, 6, "57% C 2p, 38% H 1s"], [13.4, 31.0, 2, "54% C 2p, 35% H 1s"], [21.1, 34.0, 4, "52% C 2s, 42% H 1s"], [49.2, 82.3, 3, "99% Cr 3p", "DFT's"], [54.1, 83.5, 3, "99% Cr 3p", "DFT's"], [79.4, 45.1, 1, "98% Cr 3s", "DFT's"], [83.9, 45.6, 1, "98% Cr 3s", "DFT's"], [278.1, 435.5, 4, "99% C 1s", "DFT's"]], "BEB_cross_section_Å²": {"10 eV": 0.325, "12 eV": 1.09, "15 eV": 2.61, "20 eV": 5.24, "30 eV": 8.69, "50 eV": 11.2, "70 eV": 11.8, "100 eV": 11.5, "200 eV": 9.24, "500 eV": 5.55, "1000 eV": 3.41}, "its_peak": {"eV": 73, "Å²": 11.8}, "BEB_rate_coefficient_for_Maxwellian_electrons_m³_per_s": {"kT = 2 eV": 5.4e-16, "kT = 3 eV": 3.6e-15, "kT = 5 eV": 2e-14, "kT = 10 eV": 9.2e-14}, "agreement": "Its first level, at 8.19 eV, is 4% above ωB97M-V's vertical ionisation energy. Its peak is 11% above that on Hartree–Fock's levels, and its rate at kT = 3 eV is 3% below theirs."}, "in_ωB97M-V": {"dipole_moment_D": 2.6, "mean_polarisability_Å³": 10.5}, "atoms_in_ωB97X-D3(BJ)_Å": "Cr 0.000 0.000 0.000; C -1.248 0.669 -1.463; H -1.506 -0.131 -2.164; H -0.756 1.472 -2.031; H -2.175 1.072 -1.042; C -0.714 -1.499 1.178; H -1.619 -1.190 1.712; H -0.948 -2.392 0.590; H 0.043 -1.775 1.927", "notes_on_the_results": {"doubts": ["In ωB97M-V, CrMe2⁺ at the neutral's structure is a mixture of spins (⟨S²⟩ is 4.07, against 3.75 for a pure quartet), and no energy is corrected for that."]}, "run_times": ["ωB97X-D3(BJ) relaxations of a neutral species, with its vibrations, and its single points in four functionals and with spin–orbit coupling, and its ions at that structure, its Hartree–Fock orbitals and its dipole in small fields, in PySCF (9 atoms): 776 s on 4 vCPUs (AMD EPYC).", "ωB97X-D3(BJ) single points of a neutral and its cation, with the neutral's Hartree–Fock orbitals and G0W0 levels, in PySCF (9 atoms): 76 s on 4 vCPUs (Intel Xeon)."]}